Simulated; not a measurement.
{"formula": "CsLiO", "space_group": "Cmce", "property": "Bader charges", "method": {"name": "r²SCAN+rVV10, with Bader's analysis of the density", "program": "our DFT code", "known_error": "In our tests on over 100 crystals, our DFT code's and VASP's mean charges of an element differed by 0.01 e in the median, and by about 0.3 e at most, in perchlorates, where our DFT code's match a calculation with all the electrons."}, "notes": ["A Bader charge is not an oxidation state: in a salt it's usually smaller, and in an alloy it also counts how the atoms share the space.", "Our own script averages the atoms' charges, and gives any maximum of the density on a bond between two like atoms of a non-metal or metalloid to those atoms.", "The remaining notes are on the crystal's structure and ground state.", "The gap in r²SCAN+rVV10 is typically 20 to 30% too narrow, by our tests."], "caution": "The crystal's structure or ground state is in some doubt; see the notes after the results.", "structure": {"cell": {"a": 11.084, "b": 6.464, "c": 6.476}, "sites": [["Cs", "8d", 0.16, 0, 0], ["Li", "8f", 0, 0.1211, 0.3785], ["O", "8f", 0, 0.1709, 0.6699]], "relaxed_in": "r²SCAN+rVV10", "starting_structure": "a calculated one from the Alexandria database"}, "values": {"mean_charges_e": {"Cs": 0.72, "Li": 0.87, "O": -1.59}, "mean_basin_volumes_Å3": {"Cs": 34.3, "Li": 3.2, "O": 20.5}}, "ground_state": {"method": "r²SCAN+rVV10", "program": "our DFT code", "energy_above_hull_meV_per_atom": 25, "magnetic_order": "none"}, "notes_on_the_results": {"notes": ["The remaining notes are on the crystal's structure and ground state.", "Learned potentials relaxed some other structures of this formula and put them higher, and DFT didn't calculate them, so one may still be lower."]}, "run_times": {"this_property": ["Our DFT code, r²SCAN+rVV10 single point with Bader charges (12 atoms, 180 k-points): 35 s on 4 vCPUs (Intel Xeon)."]}}